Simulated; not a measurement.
{"formula": "BaMn(SO4)2", "space_group": "C2/m", "property": "refractive index and optical absorption", "method": {"name": "r²SCAN+U by independent particles, moved to HSE06's gap, without excitons, local fields, phonons or spin–orbit coupling", "program": "dft", "known_error": "We have no test on magnets, and in our tests on 54 other crystals with direct gaps over 1.2 eV, it missed the refractive index measured below the gap by 3% on average."}, "notes": ["In a magnet one shift for all transitions is crude, and those within an ion's own shell, which colour many such crystals, are missing.", "The onsets share the error of HSE06's gap. We have no test on such salts of divalent manganese, and in our tests on ten ionic halides without moments, to which it gave 4 to 6 eV, HSE06 was 1.1 to 2.6 eV narrower than the measured band gap.", "The remaining notes are on the crystal's structure and ground state.", "In our tests on oxides of divalent Mn or Ni, the gap in r²SCAN with a U was mostly too narrow, by up to 1.8 eV.", "r²SCAN+U can choose the wrong magnetic order, or give one to a crystal that really has none."], "values": {"refractive_index_at_long_wavelengths": 1.62, "electronic_permittivity": 2.63, "refractive_index_at_589_nm": 1.63, "refractive_index_at_589_nm_by_polarisation": {"at 15° from a": 1.62, "along b": 1.63, "at 20° from c": 1.65}, "birefringence_at_long_wavelengths": 0.031, "birefringence_at_589_nm": 0.032, "abbe_number": 71, "onset_of_direct_absorption_at_1_per_μm_eV": 6.74, "onset_above_band_gap_eV": 0.83, "onset_of_direct_absorption_at_10_per_μm_eV": 7.95, "direct_absorption_at_589_nm_per_μm": 0, "efficiency_of_an_ideal_solar_cell_0.5_μm_thick_by_direct_absorption_percent": 0.0}, "structure": {"cell": {"a": 8.361, "b": 5.307, "c": 7.933, "beta": 94.72}, "sites": [["Ba", "2a", 0, 0, 0], ["Mn", "2c", 0, 0, 0.5], ["S", "4i", 0.3738, 0, 0.7182], ["O", "4i", 0.2461, 0, 0.5821], ["O", "4i", 0.3136, 0, 0.8896], ["O", "8j", 0.0245, 0.2717, 0.2947]], "relaxed_in": "r²SCAN+U (U = 1.7 eV on Mn)", "starting_structure": "a guess, made by putting other elements into a structure that a learned potential had relaxed, and scaling its cell"}, "ground_state": {"method": "r²SCAN+U", "program": "dft", "energy_above_hull_meV_per_atom": 19, "magnetic_order": "antiferromagnetic"}, "notes_on_the_results": {"notes": ["Every transition is moved up by 1.04 eV, which makes the least direct gap 6.06 eV, as in HSE06. The band gap in HSE06 is 5.91 eV, and without phonons nothing is absorbed between the two.", "The transition across r²SCAN+U's least direct gap is forbidden or nearly so: its Kane energy 2|p|²/m is under 0.01 eV. The first transition at that point whose mean Kane energy is 1 eV or more lies 2.90 eV higher.", "Direct absorption that is under 1 per μm, but can still matter in a thick piece, begins at the least direct gap of 6.06 eV.", "Some polarisation reaches 1 per μm at 6.38 eV, and at 7.07 eV all of them do, a spread of 0.69 eV. The first polarisation lies at 33° from a and the last at 38° from a, 45° apart. In between, the strongest absorption falls back to 0.91 per μm, at 6.64 eV.", "Up to 13 eV, the mean ε₂, smoothed by 0.1 eV, has a peak of 3.5 at 11.9 eV."]}, "run_times": {"this_property": ["HSE06 single point with band energies (24 atoms, 16 k-points, bands at 6 k-points, spin-polarised): 47 s on 16 vCPUs (AMD EPYC).", "r²SCAN+U single point with independent-particle optics (24 atoms, 120 k-points, 179 bands, k·p interpolation between the k-points, spin-polarised): 2.0 min on 16 vCPUs (AMD EPYC).", "r²SCAN+U single point with independent-particle optics (24 atoms, 120 k-points, 1 k-point for the optics, 67 empty bands, spin-polarised): 38 s on 16 vCPUs (AMD EPYC).", "Together these used 55 vCPU-minutes."]}}